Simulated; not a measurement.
{"formula": "SrClF", "space_group": "P4/nmm", "property": "point defect", "of": {"defect": "Y on Sr's site"}, "method": {"name": "r²SCAN supercell at one k-point, searched from several starting structures in PBEsol, corrected for its size, and set against HSE06's band edges", "program": "VASP 6.6.1, with our DFT code for the band edges and the permittivity, and pydefect 0.10.1 for the correction"}, "notes": ["Charges from +1 to −1 were calculated, in a supercell of 48 atoms whose images lie 10.8 Å apart. There, at one mean-value k-point, away from Γ, VASP relaxed ten defect structures with PBEsol, and then, with r²SCAN, the best at each charge that the defect held. A relaxation stops, often at its first step in the second functional, once it is predicted to gain under 4 meV more in the first or 8 meV in the second, and that gain is counted. One that runs out of steps may have up to 50 meV left. The size correction (after Kumagai and Oba) uses a static permittivity of 8.1.", "Only the nearest neighbours are listed, so longer bonds may be left out. Where Y has a partly filled d shell, its levels are less sure, since r²SCAN misplaces such a shell. HSE06 often makes so wide a gap too narrow, by a few tenths of an eV or, in the widest, by over 2 eV, so levels may lie further from one edge or both than is given, and one just inside the true gap may be missed. The edges' error also passes into the formation energies of charged states, and of those with a shallow or localised carrier.", "The remaining notes are on the crystal's structure and ground state.", "The gap of a halide in r²SCAN is typically 25 to 35% too narrow, by our tests."], "caution": "Some of these results are doubtful; see the notes after them.", "structure": {"origin_choice": 2, "cell": {"a": 4.124, "c": 6.98}, "sites": [["Sr", "2c", 0.25, 0.25, 0.2002], ["Cl", "2c", 0.25, 0.25, 0.6453], ["F", "2a", 0.75, 0.25, 0]], "relaxed_in": "r²SCAN", "starting_structure": "a measured one from the Crystallography Open Database"}, "values": {"host_band_gap_eV": 7.37, "stable_charges": [1, 0], "further_charges_may_be_stable": true, "transition_levels": [{"charges": "+1/0", "above_valence_band_eV": null, "below_conduction_band_eV": null}], "formation_energy_with_fermi_level_at_valence_band_top_eV": {"+1": -5.16, "0": null}, "formation_energy_with_fermi_level_in_mid_gap_eV": -1.48, "growth_for_these_energies": {"favours_the_defect": "most", "chemical_potentials_from_elements_at_0_K_eV": {"Y": 0.0, "Sr": -1.13}, "in_equilibrium_with": ["elemental Y", "solid SrCl₂ from the Materials Project", "solid YF₃ from the Materials Project"]}, "unpaired_electrons": {"+1": 0, "0": 1}}, "ground_state": {"method": "r²SCAN", "program": "our DFT code", "energy_above_hull_meV_per_atom": 0, "magnetic_order": "none"}, "notes_on_the_results": {"notes": ["Aligned by the mean electrostatic potential, HSE06's valence-band top lies 0.60 eV below r²SCAN's, and its conduction-band bottom 0.26 eV above r²SCAN's, whose gap is 6.51 eV with the supercell's settings. Unless it is said below, a deep level stays put while those edges move, so its depth changes by that edge's shift.", "It isn't known whether the defect can turn negative.", "At a charge of +1, it has 4 F at 2.27 Å and 5 Cl at 2.99 to 3.09 Å, where Sr had 4 F at 2.49 Å and 5 Cl at 3.11 Å. At a charge of 0 the defect has the localised electron. 92% of its orbital is on one Y. The Y's 4 bonds to F, of 2.27 Å, lengthen by 0.08 Å, and its 5 bonds to Cl, of 2.99 to 3.09 Å, lengthen by between 0.10 and 0.47 Å.", "The following capture's numbers are only for information, and aren't settled, since the energy of one of its two charges isn't. At a charge of 0 the defect can capture a hole from the valence-band top, which frees 5.77 eV. The atoms then move, by 3.1 amu^½ Å in mass-weighted distance, and give 1.12 eV to phonons, so the emission peaks at 4.64 eV. Of that relaxation, 0.46 eV is the correction for the cell's size, mostly for the ions' polarisation beyond it. The motion and its forces are only those within the cell. By the forces that set off that motion, the phonons' mean energy is 36 meV, and so the Huang–Rhys factor is 31. That makes the band 0.47 eV wide at half its height in the cold, and 0.61 eV at 300 K. The two states' parabolas cross 4.8 eV up, which is the classical barrier to capture without light. Any error in HSE06's gap passes into these energies.", "At a charge of 0 the electron settles deeply on Y, whose empty d levels r²SCAN may put far too low, so that charge's energy and levels aren't settled.", "These numbers aren't settled, and are only for information. With the Fermi level at the valence-band top, the formation energy came out at 0.60 eV at a charge of 0. A localised carrier's energy is from an orbital of the distorted cell without it, and moves with its band edge from r²SCAN to HSE06. Counted from the valence-band top, the runs put the level (+1/0) at 5.76 eV.", "With the Fermi level at the valence-band top, the formation energy is 9.08 eV at a charge of −1. By these runs that charge is never stable, and in a larger cell the defect may not keep it.", "Cl₂ and F₂ are taken as no richer than at 1000 K and 1 bar, and all else is at 0 K. With the Fermi level less than 5.16 eV above the valence-band top its energy is below zero, so it would form until it had pushed the Fermi level back."], "on_the_method": {"known_error": "Twenty donors' levels were 0.15 eV from measured ones on average, but the seven deeper than 0.1 eV were 0.4 off and the worst 1.4; formation energies were 0.5 eV off for Schottky and Frenkel pairs, nearly all in halides, and a like calculation of neutral oxygen vacancies was 0.8 eV off."}}, "run_times": {"this_property": ["Our DFT code, r²SCAN single point (6 atoms, 72 k-points): 8 s on 4 vCPUs (Intel Xeon).", "Our DFT code, HSE06 single point (6 atoms, 75 k-points): 8 s on 16 vCPUs (Intel Xeon).", "Our DFT code, r²SCAN single point with band energies (6 atoms, 245 k-points, bands at 4 k-points): 9 s on 4 vCPUs (Intel Xeon).", "Our DFT code, r²SCAN DFPT Γ-point phonons, permittivity and Born charges with their ground state (6 atoms, 72 k-points, further k-points of its own for the field's response): 15 s on 4 vCPUs (AMD EPYC).", "pydefect, finite-size charge corrections, 17 runs: 2 to 3 s each on 4 vCPUs (AMD EPYC), summing to 43 s.", "Its runs, timed or not, include those on the perfect crystal, and any on an element, but not those behind its hull of competing phases."]}}